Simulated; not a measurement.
{"formula": "MnNi6Cu5", "space_group": "P2/m", "property": "plasma frequency and Fermi velocity", "method": {"name": "r²SCAN", "program": "The DFT code and BoltzTraP2 26.3.1", "known_error": "In our tests on 28 metals, its plasma frequencies missed the measured ones by 13% in the median and were mostly too high, most of all in the magnets Fe and FeSn, at 1.7 and 2.6 times the measured."}, "notes": ["BoltzTraP2 interpolated the bands from 8879 irreducible k-points. The sums over the Fermi surface are at 300 K, without spin–orbit coupling. The plasma frequency is Drude's, unscreened. All electrons are taken to have one mean free path λ, which isn't calculated. Correlations that make electrons heavier are left out.", "These are the figures of the magnetic order that is given, and can change much with that order.", "The remaining notes are on the crystal's structure and ground state.", "r²SCAN can give a metal moments that are too large, or that the real one lacks, and can choose the wrong order."], "structure": {"cell": {"a": 4.296, "b": 5.056, "c": 6.123, "beta": 91.34}, "sites": [["Mn", "1a", 0, 0, 0], ["Ni", "2j", 0.5, 0.2521, 0], ["Ni", "4o", 0.1644, 0.2511, 0.3345], ["Cu", "1b", 0, 0.5, 0], ["Cu", "2m", 0.3387, 0, 0.6651], ["Cu", "2n", 0.3351, 0.5, 0.6687]], "relaxed_in": "r²SCAN", "starting_structure": "a calculated one from the Alexandria database"}, "values": {"plasma_frequency_eV": 5.34, "rms_fermi_velocity_1e5_m_per_s": 4.03, "resistivity_times_mean_free_path_1e-16_ohm_m2": 8.76, "lowest_plasma_frequency_eV": 5.22, "highest_plasma_frequency_eV": 5.56, "resistivity_times_mean_free_path_along_best_axis_1e-16_ohm_m2": 7.65, "resistivity_times_mean_free_path_along_worst_axis_1e-16_ohm_m2": 9.83, "spin_polarisation_of_current_percent": 51}, "ground_state": {"method": "r²SCAN", "program": "dft", "energy_above_hull_meV_per_atom": 84, "magnetic_order": "ferromagnetic"}, "notes_on_the_results": {"notes": ["The plasma frequency is 5.56 eV at 15° from [10−1], 5.23 along b and 5.22 at 5° from [101], with a root mean square of 5.34.", "The resistivity times λ is 7.65 × 10⁻¹⁶ Ω m² at 11° from [10−1], 9.08 along b and 9.83 at 9° from [101], with a harmonic mean of 8.76.", "The mean plasma frequency is 4.64 eV for the majority spin and 2.64 eV for the minority spin, which add in squares. In these sums the two spins have 0.18 and 0.56 states per eV and atom, with root-mean-square velocities of 7.03 and 2.30 × 10⁵ m/s. With one relaxation time, the current's spin polarisation is 51%, in favour of the majority spin."]}, "run_times": {"this_property": ["r²SCAN single point with band energies, 49 runs (12 atoms, 630 k-points, spin-polarised): from 28 s (bands at 288 k-points) to 2.2 min (bands at 317 k-points) on 16 vCPUs, summing to 40 min.", "BoltzTraP2, band interpolation and Boltzmann transport, 4 runs (12 atoms): from 13 s (22 bands, 164 irreducible k-points) to 70 s (23 bands, 3,145 irreducible k-points) on 4 vCPUs (Intel Xeon), summing to 2.1 min.", "BoltzTraP2, band interpolation and Boltzmann transport (12 atoms, 23 bands, 8,879 irreducible k-points): 4.8 min on 32 vCPUs (AMD EPYC).", "Together these used 13 vCPU-hours."]}}